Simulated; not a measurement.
{"formula": "AgCo4Se8", "space_group": "F-43m", "property": "optical response and colour of a metal", "method": {"name": "r²SCAN", "program": "dft", "known_error": "In our tests on 21 metals, its reflectance near 633 nm missed the measured one by 4 percentage points in the median, but by 19 to 28 in copper, TiN and AuAl₂, and in an earlier test by 38 in VN."}, "notes": ["The spectrum is that of independent particles, without local fields or spin–orbit coupling. The free electrons' damping isn't calculated, but taken as 0.1 eV. The transitions between bands are smeared by 0.1 eV, and their lifetimes, which would smooth peaks and dips, are left out.", "A reflectance is a flat surface's at normal incidence, and the colour is that of its mirror reflection in daylight. They and ε are means over polarisations. The film is free-standing and has that mean ε, and the sunlight is AM1.5G. The sphere is far smaller than the wavelength, and a value for a range is a mean over photon energy.", "The lowest plasmon is taken as the first energy at which ε₁ rises through zero with an ε₂ under 2, or under 5 if that zero is sharp. The strongest peak of energy loss can lie far higher. Over 8 eV ε₁ often grazes zero, so the plasmon can be many eV wide, and another zero could have counted. Its energy hasn't been tested against measurement."], "structure": {"cell": {"a": 10.073}, "sites": [["Ag", "4a", 0, 0, 0], ["Co", "16e", 0.3775, 0.3775, 0.3775], ["Se", "16e", 0.1422, 0.1422, 0.1422], ["Se", "16e", 0.6118, 0.6118, 0.6118]], "relaxed_in": "r²SCAN", "starting_structure": "a calculated one from the Alexandria database"}, "values": {"unscreened_plasma_energy_of_free_electrons_eV": 2.57, "lowest_plasmon_eV": 20.04, "interband_onset_eV": null, "reflectance_percent": {"450 nm": 44, "550 nm": 43, "633 nm": 42, "650 nm": 41}, "permittivity_at_633_nm": {"ε1": 4.9, "ε2": 13}, "interband_ε2": {"0.5 eV": 31, "0.75 eV": 43, "1 eV": 11, "1.25 eV": 12, "1.5 eV": 13, "2 eV": 13, "3 eV": 8.7, "5 eV": 4.7}, "colour_CIELAB": {"L*": 71, "a*": -1, "b*": 0, "C*": 1}, "sunlight_absorbed_by_an_opaque_piece_percent": 54, "daylight_through_a_10_nm_film_percent": 33, "absorption_of_a_small_sphere_in_water_um2_per_um3": {"400 to 700 nm": 19, "700 to 1350 nm": 8.7}, "mean_interband_ε2_from_800_to_2500_nm": 22}, "ground_state": {"method": "r²SCAN", "program": "dft", "energy_above_hull_meV_per_atom": 46, "magnetic_order": "none"}, "notes_on_the_results": {"notes": ["The mean ε₁ first rises through zero at 0.49 eV, but with an ε₂ of 36 that is too damped to count as a plasmon. The lowest zero that is sharp, or has little loss, is the plasmon at 20.04 eV.", "Up to 8 eV, the mean ε₂ of the transitions between bands has a local peak of 48 at 0.7 eV. It is already over 1 at 0.3 eV, the lowest energy that is looked at, so no onset is given. A clear window, in which it stays under 1 just above the plasmon, is looked for only where the plasmon lies under 5 eV.", "Between 0.5 and 5 eV, a small sphere of it in water absorbs with its most prominent peak at 4.96 eV, where its cross-section for each volume is 77 μm² per μm³ and ε is −0.42 + 5.0i. The sphere's plasmon needs ε₁ near −3.5 and a small ε₂."]}, "run_times": {"this_property": ["r²SCAN single point with independent-particle optics (13 atoms, 6×6×6 k-mesh, 203 bands, k·p interpolation between the k-points): 94 s on 4 vCPUs (Intel Xeon)."]}}